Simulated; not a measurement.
{"formula": "HgSe", "space_group": "P3_221", "property": "point defect", "of": {"defect": "F on Se's site"}, "method": {"name": "r²SCAN+rVV10 supercell at one k-point, searched from several starting structures in PBEsol, corrected for its size, and set against HSE06's band edges", "program": "VASP 6.6.1, with our DFT code for the band edges and the permittivity, and pydefect 0.10.1 for the correction", "known_error": "Twenty donors' levels were 0.15 eV from measured ones on average, but the seven deeper than 0.1 eV were 0.4 off and the worst 1.4; formation energies were 0.5 eV off for Schottky and Frenkel pairs, nearly all in halides, and a like calculation of neutral oxygen vacancies was 0.8 eV off."}, "notes": ["Charges from +1 to −1 were calculated, in a supercell of 54 atoms whose images lie 12.3 Å apart. There, at one mean-value k-point, away from Γ, VASP relaxed eleven defect structures with PBEsol, and then, with r²SCAN+rVV10, the best at each charge that the defect held. A relaxation stops, often at its first step in the second functional, once it is predicted to gain under 4 meV more in the first or 8 meV in the second, and that gain is counted. One that runs out of steps may have up to 50 meV left. The size correction (after Kumagai and Oba) uses a static permittivity of 20 to 29 by axis.", "Only the nearest neighbours are listed, so longer bonds may be left out.", "The remaining notes are on the crystal's structure and ground state.", "Without spin–orbit coupling, a narrow gap in r²SCAN+rVV10 of a compound of Sb, Te, Hg or Tl can be too wide as well as too narrow."], "values": {"host_band_gap_eV": 1.42, "stable_charges": [1, -1], "transition_levels": [{"charges": "+1/-1", "above_valence_band_eV": 0.94, "below_conduction_band_eV": 0.48}], "formation_energy_with_fermi_level_at_valence_band_top_eV": {"+1": -0.11, "-1": 1.76}, "formation_energy_with_fermi_level_in_mid_gap_eV": 0.6, "growth_for_these_energies": {"favours_the_defect": "most", "chemical_potentials_from_elements_at_0_K_eV": {"F": -2.6, "Se": -0.35}, "in_equilibrium_with": ["solid HgF from the Materials Project"]}}, "structure": {"cell": {"a": 4.299, "c": 9.793}, "sites": [["Hg", "3a", 0.3041, 0, "2/3"], ["Se", "3b", 0.4857, 0, "1/6"]], "relaxed_in": "r²SCAN+rVV10", "starting_structure": "a calculated one from the Materials Project"}, "ground_state": {"method": "r²SCAN+rVV10", "program": "our DFT code", "energy_above_hull_meV_per_atom": 0, "magnetic_order": "none"}, "notes_on_the_results": {"notes": ["Aligned by the mean electrostatic potential, HSE06's valence-band top lies 0.24 eV below r²SCAN+rVV10's, and its conduction-band bottom 0.16 eV above r²SCAN+rVV10's, whose gap is 1.02 eV with the supercell's settings. These values leave out spin–orbit coupling, which narrows the ground state's gap by 0.02 eV. Unless it is said below, a deep level stays put while those edges move, so its depth changes by that edge's shift.", "The level (+1/−1) takes more than one electron at once (negative U), and there the charge 0 lies 0.47 eV higher by a hydrogen-like estimate.", "At a charge of +1, it has 2 Hg at 2.27 to 2.29 Å, where Se had 2 Hg at 2.52 Å, and lies 0.8 Å off the site. At a charge of −1, it has 4 Hg at 2.47 to 2.84 Å, where Se had 2 Hg at 2.52 Å (of which 1 Hg is now 3.02 Å away), and lies 1.2 Å off the site.", "F₂ is taken as no richer than at 1000 K and 1 bar, and all else is at 0 K. With the Fermi level less than 0.11 eV above the valence-band top its energy is below zero, so it would form until it had pushed the Fermi level back."]}, "run_times": {"this_property": ["Our DFT code, r²SCAN single point, 2 runs (6 atoms): 6 s (81 k-points) and 8 s (243 k-points) on 4 vCPUs.", "Our DFT code, r²SCAN single point with band energies, 5 runs (6 atoms): from 3 s (81 k-points, bands at 19 k-points) to 16 s (81 k-points, bands at 69 k-points) on 4 vCPUs, summing to 39 s.", "Our DFT code, HSE06 single point with band energies (6 atoms, 144 k-points, bands at 2 k-points): 47 s on 16 vCPUs (AMD EPYC).", "Our DFT code, r²SCAN DFPT Γ-point phonons, permittivity and Born charges with their ground state (6 atoms, 196 k-points, further k-points of its own for the field's response): 79 s on 4 vCPUs (AMD EPYC 9R45).", "pydefect, finite-size charge corrections, 10 runs: 2 s each on 4 vCPUs, summing to 20 s.", "Its runs, timed or not, include those on the perfect crystal, and any on an element, but not those behind its hull of competing phases."]}}